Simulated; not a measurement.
{"formula": "InCrO3", "space_group": "Pnma", "property": "orbital make-up of the electronic states", "method": {"name": "r²SCAN+U (U = 1 eV on Cr), with Löwdin's projections of the states", "program": "our DFT code", "known_error": "In our tests on eleven compounds of Cr to Ni, VASP's U, which acts on other orbitals than our DFT code's, gave the d states 1 to 9 points more of the valence edge, in one made the lowest empty state another band's, and moved the d states' centre up by up to 0.4 eV and the anion's p down by up to 0.6 in the five where those were compared, while another choice of orbitals often changes a share by 10 to 60% of itself."}, "notes": ["Our DFT code projects the states on free atoms' orbitals, made orthogonal by Löwdin's method, and our own script averages over energy, so counts and shares are approximate.", "A shell's centre is the mean energy of the middle 80% of its filled states, over all its element's atoms, and its marks are the means around their 10% and 90% points. Its count includes its share of the bonds, so a formally empty shell has one too.", "What a shell has below the lowest energy that is counted, as in the 2s bands of N, O and F, is left out, so its count can be short.", "Energies are from the valence-band top, and states are counted down to −12 eV, or −17 for In 5s. A shell may have gaps between its marks, so its centre is a mean and needn't be a level. Weight in a distant band can pull a mark far out, and the centre too.", "The U lowers the filled states of the shell that it acts on and raises the empty ones, so these figures depend on its size.", "The shares of the highest filled and the lowest empty state are means over any states that are degenerate with them. Those within 0.3 eV can differ, since a flatter band nearby can outweigh that state.", "The rest of the states lies in shells that aren't named, such as most elements' outer s, or in no orbital, as between the atoms. At the lowest empty state it is so large that the named shells are a poor description. Most metals' empty p shells aren't projected on, so their neighbours' counts and shares take in part of that weight.", "These states are calculated without spin–orbit coupling, which would split In 5p.", "The remaining notes are on the crystal's structure and ground state.", "In our tests on oxides, the gap in r²SCAN with a U missed measured ones by 0.5 eV on average, and was about as often too wide as too narrow.", "r²SCAN+U can choose the wrong magnetic order, or give one to a crystal that really has none."], "structure": {"cell": {"a": 5.37, "b": 7.572, "c": 5.172}, "sites": [["In", "4c", 0.0612, 0.25, 0.4794], ["Cr", "4a", 0, 0, 0], ["O", "4c", 0.4415, 0.25, 0.6255], ["O", "8d", 0.1955, 0.5665, 0.6918]], "relaxed_in": "r²SCAN+U (U = 1 eV on Cr)", "starting_structure": "a calculated one from the Materials Project"}, "values": {"filled_shells": {"In 5s": {"electrons_per_atom": 0.6, "centre_eV": -5.58, "lower_mark_eV": -6.9, "upper_mark_eV": -1.8}, "In 5p": {"electrons_per_atom": 0.7, "centre_eV": -4.15, "lower_mark_eV": -5.7, "upper_mark_eV": -1.5}, "Cr 3d": {"electrons_per_atom": 4.1, "centre_eV": -2.14, "lower_mark_eV": -5.4, "upper_mark_eV": -0.3}, "O 2p": {"electrons_per_atom": 5.0, "centre_eV": -3.3, "lower_mark_eV": -5.6, "upper_mark_eV": -1.3}}, "shares_within_0.3_eV_of_the_valence_band_top_percent": {"Cr 3d": 59, "O 2p": 36, "In 5p": 2, "In 5s": 1, "the rest": 2}, "shares_within_0.3_eV_of_the_conduction_band_bottom_percent": {"In 5s": 40, "O 2p": 17, "Cr 3d": 4, "In 5p": 3, "the rest": 36}, "shares_of_the_highest_filled_state_percent": {"Cr 3d": 52, "O 2p": 45, "In 5p": 1, "the rest": 2}, "shares_of_the_lowest_empty_state_percent": {"In 5s": 41, "O 2p": 15, "Cr 3d": 2, "In 5p": 1, "the rest": 41}}, "ground_state": {"method": "r²SCAN+U", "program": "our DFT code", "energy_above_hull_meV_per_atom": 39, "magnetic_order": "antiferromagnetic"}, "run_times": {"this_property": ["Our DFT code, r²SCAN+U single point with density of states (20 atoms, 100 k-points, 968-point k-mesh for the density of states, spin-polarised): 55 s on 16 vCPUs (AMD EPYC)."]}}